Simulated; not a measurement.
{"formula": "Ca2N2Br", "space_group": "C2/c", "property": "optical response and colour of a metal", "method": {"name": "r²SCAN", "program": "dft", "known_error": "In our tests on 21 metals, its reflectance near 633 nm missed the measured one by 4 percentage points in the median, but by 19 to 28 in copper, TiN and AuAl₂, and in an earlier test by 38 in VN."}, "notes": ["The spectrum is that of independent particles, without local fields or spin–orbit coupling. The free electrons' damping isn't calculated, but taken as 0.1 eV. The transitions between bands are smeared by 0.1 eV, and their lifetimes, which would smooth peaks and dips, are left out.", "A reflectance is a flat surface's at normal incidence, and the colour is that of its mirror reflection in daylight. They and ε are means over polarisations. The film is free-standing and has that mean ε, and the sunlight is AM1.5G. The sphere is far smaller than the wavelength, and a value for a range is a mean over photon energy. The dip is the lowest clear local minimum from 390 to 750 nm, and its place is only rough.", "The lowest plasmon is taken as the first energy at which ε₁ rises through zero with an ε₂ under 2, or under 5 if that zero is sharp. The strongest peak of energy loss can lie far higher."], "values": {"unscreened_plasma_energy_of_free_electrons_eV": 2.48, "least_unscreened_plasma_energy_over_polarisations_eV": 0.42, "polarisation_of_plasmon_and_onset": "in the direction in which the crystal conducts best", "lowest_plasmon_eV": 2.01, "interband_onset_eV": null, "width_of_clear_window_above_plasmon_eV": 0.99, "reflectance_percent": {"450 nm": 17, "550 nm": 11, "633 nm": 29, "650 nm": 32}, "permittivity_at_633_nm": {"ε1": 3.1, "ε2": 0.09}, "dip_in_reflectance": {"wavelength_nm": 570, "reflectance_percent": 10}, "interband_ε2": {"0.5 eV": 3.8, "0.75 eV": 2.3, "1 eV": 0.99, "1.25 eV": 0.56, "1.5 eV": 0.46, "2 eV": 0.0, "3 eV": 1.2, "5 eV": 2.7}, "colour_CIELAB": {"L*": 43, "a*": 20, "b*": -8, "C*": 21}, "sunlight_absorbed_by_an_opaque_piece_percent": 71, "daylight_through_a_10_nm_film_percent": 96, "width_of_hyperbolic_range_eV": 1.67, "absorption_of_a_small_sphere_in_water_um2_per_um3": {"400 to 700 nm": 1.4, "700 to 1350 nm": 18}, "mean_interband_ε2_from_800_to_2500_nm": 1.4}, "structure": {"cell": {"a": 14.399, "b": 3.945, "c": 6.508, "beta": 102.61}, "sites": [["Ca", "8f", 0.1553, 0.2021, 0.1626], ["N", "8f", 0.222, 0.3657, 0.5279], ["Br", "4e", 0, 0.7459, 0.25]], "relaxed_in": "r²SCAN", "starting_structure": "a calculated one from the Alexandria database"}, "ground_state": {"method": "r²SCAN", "program": "dft", "energy_above_hull_meV_per_atom": 47, "magnetic_order": "none"}, "notes_on_the_results": {"notes": ["The free electrons' plasma energy is 2.48 eV (3.9 along b, 1.7 along c and 0.4 perpendicular to the bc plane). The plasmon is given for light polarised in the direction in which the crystal conducts best. With the transitions between bands, the lowest plasmon lies at 2.01 eV, where that polarisation's ε₁ rises through zero and ε₂, with the free electrons' part, is 0.19.", "Up to 8 eV, the mean ε₂ of the transitions between bands has local peaks of 5.2 at 3.4 eV and 3.2 at 7.4 eV. For light polarised in the direction in which the crystal conducts best, the ε₂ of the transitions between bands is already over 1 at 0.3 eV, the lowest energy that is looked at, so no onset is given. But it falls under 1 higher up. Counting only energies below 5 eV, it stays there longest from 1.20 eV, and that stretch ends at 3.00 eV. It stays under 1 from the plasmon up to 3.00 eV, which is a clear window of 0.99 eV.", "At 633 nm, by axis, ε is −0.30 + 0.21i along b, 4.5 + 0.05i at 12° from c and 5.2 + 0.02i at 25° from a. Depending on the polarisation, the reflectance runs from 13 to 58%, a contrast of 45 points.", "Between 0.5 and 5 eV, a small sphere of it in water absorbs with its most prominent peak at 1.57 eV, where its cross-section for each volume is 59 μm² per μm³ and ε is −3.3 + 0.92i for the polarisation that absorbs most. The sphere's plasmon needs ε₁ near −3.5 and a small ε₂.", "From 0.3 eV, the lowest energy that is looked at, to 1.97 eV the crystal is hyperbolic: ε₁ is negative for one polarisation and positive for another, and in both larger in size than ε₂. The loss matters least at 1.24 eV, where ε is −7.7 + 1.7i along b and 5.0 + 0.31i nearly perpendicular to the bc plane. Its upper end is set by the negative ε₁, and just beyond it ε is −0.18 + 0.20i along b."]}, "run_times": {"this_property": ["r²SCAN single point with independent-particle optics (10 atoms, 360 k-points, 180-point k-mesh for the optics, 112 bands, k·p interpolation between the k-points): 44 s on 16 vCPUs (Intel Xeon)."]}}